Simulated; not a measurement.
{"formula": "Pb3Si2O7", "space_group": "R-3c", "property": "elastic stiffness", "method": {"name": "r²SCAN, from the stresses under strains of about 1% with the atoms relaxed, at 0 K", "program": "dft", "known_error": "In our tests of r²SCAN on semiconductors and insulators without moments, the bulk modulus was typically 6% from the measured one (167 crystals), and the shear modulus 4%, mostly too high (57)."}, "notes": ["The constants are the independent ones, in Voigt's notation, with x along a and y in the plane of a and b.", "The first three moduli are a polycrystal's, as Hill's means of Reuss's and Voigt's bounds, and they give the sound speeds and the Debye temperature. The hydrostatic bulk modulus is a single crystal's, in the limit of zero pressure. The minimum conductivity is Cahill's estimate of what vibrations alone would carry in the same solid fully disordered, at high temperature, and isn't the crystal's.", "An elastically stable crystal can still have unstable vibrations.", "The values leave out spin–orbit coupling.", "The remaining notes are on the crystal's structure and ground state.", "The gap in r²SCAN is typically 20 to 30% too narrow, by our tests."], "caution": "Some of these results are doubtful; see the notes after them.", "values": {"bulk_modulus_GPa": 29.7, "shear_modulus_GPa": 14.3, "young_modulus_GPa": 36.9, "poisson_ratio": 0.29, "elastically_stable": true, "elastic_constants_GPa": {"C11": 33.2, "C12": 13.3, "C13": 33.0, "C33": 113, "C44": 20.6, "C14": -5.8}, "density_g_per_cm3": 6.72, "hydrostatic_bulk_modulus_GPa": 21.8, "bulk_modulus_bounds_GPa": [21.8, 37.6], "shear_modulus_bounds_GPa": [11.6, 16.9], "universal_anisotropy_index": 3.0, "bulk_over_shear_modulus": 2.08, "young_moduli_along_x_y_z_GPa": [20.7, 20.7, 66.3], "linear_compressibilities_along_x_y_z_per_TPa": [26.0, 26.0, -6.33], "longitudinal_sound_speed_km_per_s": 2.69, "transverse_sound_speed_km_per_s": 1.46, "mean_sound_speed_km_per_s": 1.63, "debye_temperature_K": 191, "minimum_lattice_thermal_conductivity_W_per_m_K": 0.49}, "measured": ["Measured: density 6.707 g/cm³ (barysilite)."], "structure": {"cell": {"a": 10.263, "c": 38.479}, "sites": [["Pb", "6a", 0, 0, 0.25], ["Pb", "12c", 0, 0, 0.1588], ["Pb", "36f", 0.0344, 0.2775, 0.4621], ["Si", "36f", 0.0037, 0.4026, 0.5485], ["O", "18e", 0.377, 0, 0.25], ["O", "36f", 0.0414, 0.1992, 0.2068], ["O", "36f", 0.0385, 0.468, 0.0591], ["O", "36f", 0.0359, 0.2645, 0.6502]], "relaxed_in": "r²SCAN", "starting_structure": "a measured one from the Crystallography Open Database"}, "ground_state": {"method": "r²SCAN", "program": "dft", "energy_above_hull_meV_per_atom": 0, "magnetic_order": "none"}, "notes_on_the_results": {"notes": ["The crystal is so anisotropic that its polycrystal's moduli are only a rough guide."]}, "run_times": {"this_property": ["r²SCAN relaxation in a fixed cell for the elastic constants, 2 runs (72 atoms, 25 k-points): 7 s (6 steps) and 7 s (7 steps) on one H100 GPU.", "r²SCAN relaxation in a fixed cell for the elastic constants, 3 runs (72 atoms, 25 k-points): from 19 s (1 step) to 95 s (7 steps) on 16 vCPUs (AMD EPYC), summing to 3.2 min.", "Together these used 52 vCPU-minutes and 13 s of an H100."]}}